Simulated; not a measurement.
{"material": "amorphous Al₀.₆Y₀.₄O₁.₅ on 3C-SiC", "family": "amorphous insulators on silicon, germanium and other cubic channels", "design": {"channel": "3C-SiC", "host": "Al", "guest": "Y", "share": 0.4, "nitrogen": 0}, "what": "band alignment of amorphous Al₀.₆Y₀.₄O₁.₅ and 3C-SiC(001), as the mean of 10 stacks", "method": "A stack is periodic, with two abrupt interfaces on 3C-SiC(001), and has no native oxide, interlayer, hydrogen or fixed charge. Both of the channel's faces end in Si. The insulator has just enough extra anions to take the electrons of the faces' cut bonds. The insulator was melted and quenched between the faces by the learned potential PET-MAD, with every mass set to 25 u, under restraints that keep the channel whole, its back bonds free of anions, the anions apart and the film unpolarised. Then r²SCAN relaxed it for up to about eight steps at one k-point, with the channel's inner planes held, and lined up the two sides by the potentials at their atoms. The insulator's edges are medians over 6 cells of the glass alone, which PET-MAD quenched and r²SCAN relaxed. They are from PBE0 with 1/ε∞ of exact exchange, in one snapshot of PET-MAD's zero-point and 300 K vibrations. The channel's edges are HSE06's at r²SCAN's lattice, with the valence edge raised as spin–orbit coupling raises r²SCAN's. The code is our DFT code, but for the channel's lattice and spin–orbit shift and the glass's ε∞, which are VASP's. The optical permittivity is from r²SCAN in VASP.", "check_against_measurements": {"summary": "This method failed its check, against internal photoemission from one group on 12 channels and photoemission from seven groups on silicon. Between channels, a change in the insulator's conduction edge over the channel's valence edge was 0.68 eV off (root mean square), where 0.5 was allowed and predicting no change gives 0.70. A change of insulator was 0.69 eV off for electrons, against 0.64, and 0.87 for holes, against 0.92. Without silica, both were about twice as far off as predicting no change. Against internal photoemission, the conduction edges of insulators other than silica lay 0.5 eV too low on silicon, on average, and 0.5 eV too high on germanium. Barriers for holes were 0.7 eV too high on average, and Al₂O₃'s and HfO₂'s on silicon 0.9 to 2.3 eV too high. Nine of the alloy channels weren't compared, SiGe among them. The channel's gap, which the barrier for electrons subtracts, is unchecked, as are the density, the permittivity and the bonds.", "properties": {}}, "caveats": ["The potential feels no long-range field, and it sets where the ions near the interface end up, and so the interface's dipole. Melting eight pairs again in r²SCAN moved their mean barriers by up to 0.7 eV, and the standard errors leave that out.", "A stack has a gap if r²SCAN gives it over 0.3 eV at its one k-point. The others are averaged in, and the mean is unsound if they are the majority.", "By our own rule, a cell is partly crystallised if its cations' strongest Bragg peak is over half a perfect crystal's. Glassy ones have 0.15 to 0.4 of it, and some lie between.", "The hybrid's gaps of these glasses can miss those of real films by about 2 eV either way. Silica's is 9.9 eV against a measured 8.9 (Afanas'ev and Stesmans, 2000)."], "percent_of_stacks_with_a_gap": 100.0, "channel_gap_ev": 2.221, "values": {"electron_barrier_ev": 2.871, "hole_barrier_ev": 1.544, "insulator_gap_ev": 6.636, "density_g_cm3": 3.874, "optical_permittivity": 3.138}, "standard_errors_of_sampling": {"electron_barrier_ev": 0.165, "hole_barrier_ev": 0.168, "insulator_gap_ev": 0.062, "density_g_cm3": 0.036, "optical_permittivity": 0.019}, "standard_deviation_between_stacks_ev": 0.511, "with_the_glass_edges_from": {"r2scan": {"electron_barrier_ev": 2.203, "hole_barrier_ev": 0.053}, "hse06": {"electron_barrier_ev": 2.433, "hole_barrier_ev": 0.843}, "dielectric_dependent_pbe0_at_rest": {"electron_barrier_ev": 2.978, "hole_barrier_ev": 1.703}}, "partly_crystallised_but_counted_with_the_rest": {"stacks": "0 of 10", "cells_of_the_glass": "0 of 6"}, "definitions": "The barrier for holes is the channel's valence edge less the insulator's, and that for electrons is the insulator's conduction edge less the channel's. By our own rule, the glass's valence edge passes over one filled level for every 20 anions, which in oxides usually puts it 0.2 to 0.7 eV under the highest, and with nitrogen can put it further. Its conduction edge passes over up to as many empty levels that are spread over fewer than ten atoms.", "run_times": ["r²SCAN and HSE06 on the channel's crystal in our DFT code (8 atoms): 9 s on 16 vCPUs (AMD EPYC).", "melt, quench and vibrations of the glass with PET-MAD, 6 runs (110 atoms): 780 to 2,327 s each on 4 vCPUs (AMD EPYC, Intel Xeon).", "r²SCAN relaxation of the glass in our DFT code, 6 runs (110 atoms): 88 to 298 s each on 16 vCPUs (AMD EPYC, Intel Xeon).", "levels of the glass in our DFT code, once with HSE06 and twice with dielectric-dependent PBE0, 6 runs (110 atoms): 151 to 569 s each on 16 vCPUs (AMD EPYC).", "melt and quench of the insulator on the channel with PET-MAD, 10 runs (240 atoms): 718 to 1,574 s each on 16 vCPUs (AMD EPYC, Intel Xeon).", "r²SCAN relaxation of the stack in our DFT code, 10 runs (240 atoms): 72 to 208 s each on 16 vCPUs (AMD EPYC, Intel Xeon)."]}